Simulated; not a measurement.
{"formula": "Cs2TaI4Br2", "space_group": "C2/m", "property": "magnetic ordering temperature, exchange couplings and magnons", "method": {"name": "r²SCAN+rVV10 fit to collinear orders' energies, with a classical Monte Carlo", "program": "The DFT code and UppASD 6.0.2", "known_error": "On insulators in our tests, it came within a quarter of the measured ordering temperature for 8 of 17, and was mostly too high."}, "notes": ["The couplings are from the energies of collinear orders, with the relaxed crystal held. 14 runs were made, in cells of up to 36 atoms. The k-meshes have 16 to 36 points.", "The Curie–Weiss temperature is much rougher than an ordering temperature, and can have the wrong sign where couplings compete.", "A coupling's neighbours are the number of such pairs that an atom of its first site has, on average.", "With the same couplings, quantum spins S would have mean-field and Curie–Weiss temperatures (S + 1)/S times as large as these classical ones.", "The values leave out spin–orbit coupling.", "The remaining notes are on the crystal's structure and ground state.", "Without a U, the gap in r²SCAN+rVV10 of a compound with moments on an open d shell can be several times too narrow.", "The magnetic orders were compared without spin–orbit coupling, which is strong on Ta, and can change which is lowest.", "r²SCAN+rVV10 can choose the wrong magnetic order, or give one to a crystal that really has none."], "caution": "Some of these results are doubtful; see the notes after them.", "values": {"neel_temperature_K": 15, "mean_field_temperature_K": 27, "curie_weiss_temperature_K": -26, "model_keeps_the_order": true, "magnon_bandwidth_meV": 14, "mean_spins_with_what_they_induce_μB": {"Ta": 1.0}, "chief_couplings": [{"pair": "Ta–Ta", "distance_Å": 7.85, "neighbours": 4, "spins": "parallel", "J_meV": 0.03}, {"pair": "Ta–Ta", "distance_Å": 8.27, "neighbours": 4, "spins": "opposed", "J_meV": -1.72}]}, "structure": {"cell": {"a": 10.467, "b": 11.713, "c": 7.821, "beta": 131.76}, "sites": [["Cs", "4g", 0, 0.2649, 0], ["Ta", "2c", 0, 0, 0.5], ["I", "4h", 0, 0.2415, 0.5], ["I", "4i", 0.2198, 0, 0.9832], ["Br", "4i", 0.2558, 0, 0.5315]], "relaxed_in": "r²SCAN+rVV10", "starting_structure": "a calculated one, made by putting other elements into a structure from the Materials Project or the Crystallography Open Database and relaxing it with the learned potential PET-OMat"}, "ground_state": {"method": "r²SCAN+rVV10", "program": "dft", "energy_above_hull_meV_per_atom": 0, "magnetic_order": "antiferromagnetic"}, "notes_on_the_results": {"notes": ["They are fitted to E = −Σ J e·e over pairs of unit vectors, so a positive J favours parallel spins. There are 4 couplings, out to 8.3 Å, which take in those of longer bonds. Of the couplings, 2 are too small to tell from none, and taken as none. The fit misses the energies by 0.02 meV per spin, where those energies span 7.0 meV per spin.", "All of one atom's couplings add up to: Ta +6.99 meV. In such a sum each counts as positive where it favours this order. In the model, parallel spins lie 6.9 meV per spin above this order, with the structure held.", "In the model this order is stable against every small turn, so no spiral, canting or other order lies lower.", "In one direction its order has next to no stiffness, since its layers or chains are hardly coupled or since couplings cancel, and a lone layer or chain of such spins never quite orders. So the Monte Carlo's figure is only an estimate: the temperature at which the order spreads across the finite sample that was simulated, or across one of its layers. Whether and where the real crystal orders would depend on its anisotropy and on quantum fluctuations, which are left out.", "The magnons are from linear spin-wave theory without anisotropy, and long waves travel at 12 km/s in the fastest direction and 1.4 in the slowest. But the long waves depend too much on distant couplings for that to be given as a value."]}, "run_times": {"this_property": ["r²SCAN+rVV10 single point, 14 runs (spin-polarised): from 17 s (18 atoms, 32 k-points) to 59 s (36 atoms, 16 k-points) on 16 vCPUs (Intel Xeon), summing to 7.7 min.", "UppASD, classical Heisenberg Monte Carlo temperature scan with the model's ground state and spin waves (2 spins and 8 couplings per cell, supercells of some thousands of spins): 19 s on 16 vCPUs (AMD EPYC).", "Together these used 2.1 vCPU-hours."]}}